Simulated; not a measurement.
{"formula": "Ti5VAu2", "space_group": "P-4m2", "property": "magnetocrystalline anisotropy and orbital moments", "method": {"name": "r²SCAN with spin–orbit coupling, in the projected form, by second variation, summed by tetrahedra", "program": "dft", "known_error": "On 20 ferromagnetic metals in our tests, given their measured structures and orders, it had the measured easy direction for 16 and the anisotropy constant within a factor of two for 10, but another order can reverse its sign. r²SCAN has no unique form for spins that can tilt. On 60 random magnets with small cells, in the DFT code but with smearing, older PAW data and coarser k-meshes, the spin–orbit part in its multicollinear form, which we trust less, differed from the projected form's by a median of 21%, and had the other sign for 6. In the projected form, second variation came within 10% of self-consistent runs for 56 of the 58 of those that had both."}, "notes": ["In the calculated order, spins are opposed in half of the V–V pairs at 5.04 Å and in all at 5.09 Å. The real crystal's pattern can be another.", "With so heavy an element, second variation can be a third off a self-consistent result.", "The anisotropy is for 0 K, and includes the dipolar energy. We haven't tested the orbital moments against measurements.", "An element's sites are numbered as they come in the structure.", "The remaining notes are on the crystal's structure and ground state.", "r²SCAN can give a metal moments that are too large, or that the real one lacks, and can choose the wrong order."], "values": {"anisotropy_constant_MJ_per_m3": 0.21, "anisotropy_energy_meV_per_magnetic_atom": 0.17, "easy_axis": "b", "hard_axis": "c", "direction_is_clear_of_the_k_point_error": true, "orbital_moments_μB": {"spins along b": {"Ti1": -0.009, "Ti2": -0.002, "V": -0.018, "Au": 0.008}, "spins along a": {"Ti1": 0.0, "Ti2": -0.001, "V": -0.02, "Au": 0.005}}}, "structure": {"cell": {"a": 5.044, "c": 5.088}, "sites": [["Ti", "1a", 0, 0, 0], ["Ti", "4k", 0.2473, 0.5, 0.258], ["V", "1d", 0, 0, 0.5], ["Au", "2g", 0, 0.5, 0.7579]], "relaxed_in": "r²SCAN", "starting_structure": "a calculated one from the Open Quantum Materials Database"}, "ground_state": {"method": "r²SCAN", "program": "dft", "energy_above_hull_meV_per_atom": 0, "magnetic_order": "antiferromagnetic"}, "notes_on_the_results": {"notes": ["Spin–orbit coupling is added to the collinear state by second variation. In r²SCAN the spin moments within atomic spheres are Ti1 ±0.13; Ti2 ±0.28 and 0.00; V ±1.64 μB.", "The easiest direction is b. Spins along a cost 0.170 meV per magnetic atom more, and along c, the hardest, 0.383. The barrier between the first two is K = 0.210 MJ/m³, to within about 0.055 from the k-points and how they are summed. The order has less symmetry than the crystal, and this is for the domain whose spins are reversed by the shortest step along b and kept by that along a.", "In meV per magnetic atom, the energy along a less that along b is made of +0.179 from spin–orbit coupling in second variation with smearing, −0.013 from removing the smearing and +0.003 from the dipolar fields between the atoms (without a sample's shape). Half the change in each element's spin–orbit energy is Ti −0.005, V +0.028, Au +0.168. That splits what two elements cause together equally between them, and would add up to the first part if second order were exact.", "Orbital moments are means over a site's atoms, projected on orthogonalised (Löwdin) atomic orbitals, in second variation, and positive where parallel to the atom's spin.", "The dipolar part is summed over the spin density of the run without spin–orbit coupling. It leaves out each atom's field on itself, taking an atom to be all the points that lie nearest to it. With touching spheres as the atoms, it would be +0.004 meV per magnetic atom, in place of +0.003.", "In its projected form, r²SCAN sees the spin density only along the direction that is being tested, so a tilt of the spins away from that direction has no exchange field.", "The finest k-mesh has 1,536 points. The directions' energies are summed on it by tetrahedra, which have no smearing but converge more slowly with the k-mesh. The density, the spin and orbital moments and the elements' shares have a Gaussian smearing of 0.1 eV. The PAW data and the cutoff, of 462 eV, are the defaults of the DFT code."]}, "run_times": {"this_property": ["r²SCAN single point (16 atoms, 192 k-points, spin-polarised): 57 s on 8 vCPUs (Intel Xeon).", "NumPy and SciPy, dipolar sum over the spin density: 5 s on 8 vCPUs (Intel Xeon).", "r²SCAN single point with force-theorem magnetic anisotropy, continued from the converged state (16 atoms, 192 k-points, 1,536-point k-mesh for the non-self-consistent bands, spin-polarised): 11 min on 8 vCPUs (Intel Xeon).", "Together these used 96 vCPU-minutes."]}}